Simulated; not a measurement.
{"formula": "Na2CoTeO6", "space_group": "Cc", "property": "magnetic ground state among collinear orders", "method": {"name": "r²SCAN+U (U = 2.3 eV on Co)", "program": "dft", "known_error": "On oxides and halides with a U in our tests, it told rightly whether a magnet has a net moment or is an antiferromagnet in 158 of 184, missed measured ordered moments by 0.3 μB on average, and gave an order to 10 of 11 that really have none. Its competing phases and elements may have used any of our builds. Put on one zero, their energies agreed within 0.13 meV per atom in nine of ten, but about one magnetic run in fifty ended in another state."}, "notes": ["The moments are spins alone, and a site's is that within a sphere whose radius is about 0.4 of its atom's shortest bond.", "A label such as O1 counts that element's sites, in the structure's order.", "The values with spin–orbit coupling rest on a further run, with no atom moved and the spins started along c. All the others leave it out.", "The crystal's structure is within 0.1 Å of space group P-31c.", "In our tests on oxides, the gap in r²SCAN with a U missed measured ones by 0.5 eV on average, and was about as often too wide as too narrow.", "With a U, an order of the d orbitals can distort a crystal far more than it really does."], "caution": "Some of these results are doubtful; see the notes after them.", "values": {"magnetic_order": "antiferromagnetic", "kind_of_order_is_decided_in_this_method": false, "net_moment_μB_per_formula_unit": 0.0, "site_moments_μB": {"Co": [0.96, -0.96], "O1": [0.04, -0.04], "O5": [0.04, -0.04]}, "with_spin_orbit": {"sizes_of_spin_moments_μB": {"Co": 0.96}}, "without_it_on_the_same_k_points": {"sizes_of_spin_moments_μB": {"Co": 0.96}}, "list_of_orders": [{"order": "the ground state's order (spins opposed in all of the Co–Co pairs at 5.06 Å, half at 5.08 Å, none at 5.97 Å, all at 6.00 Å and half at 6.03 Å)", "energy_meV_per_magnetic_atom": -0.3}, {"order": "spins opposed in all of the Co–Co pairs at 5.06 Å, half at 5.08 Å, half at 5.97 Å, half at 6.00 Å and all at 6.03 Å", "energy_meV_per_magnetic_atom": -0.3}, {"order": "spins opposed in all of the Co–Co pairs at 5.06 Å, half at 5.08 Å, half at 5.97 Å, half at 6.00 Å and none at 6.03 Å", "energy_meV_per_magnetic_atom": -0.3}, {"order": "spins opposed in all of the Co–Co pairs at 5.06 Å, half at 5.08 Å, all at 5.97 Å, none at 6.00 Å and half at 6.03 Å", "energy_meV_per_magnetic_atom": -0.3}, {"order": "parallel spins", "energy_meV_per_magnetic_atom": 0}]}, "structure": {"cell": {"a": 5.058, "b": 8.804, "c": 10.471, "beta": 90.42}, "sites": [["Na", "4a", 0, 0.1637, 0], ["Na", "4a", 0.0009, 0.1682, 0.4321], ["Co", "4a", 0.4949, 0.3305, 0.2161], ["Te", "4a", 0.4996, 0.0006, 0.716], ["O", "4a", 0.1168, 0.3321, 0.613], ["O", "4a", 0.1857, 0.0301, 0.613], ["O", "4a", 0.2, 0.3551, 0.1134], ["O", "4a", 0.3017, 0.142, 0.819], ["O", "4a", 0.314, 0.474, 0.3191], ["O", "4a", 0.3856, 0.1724, 0.3186]], "relaxed_in": "r²SCAN+U (U = 2.3 eV on Co)", "starting_structure": "a guess, made by putting other elements into another crystal's structure, and relaxing or resizing it with learned potentials"}, "ground_state": {"method": "r²SCAN+U", "program": "dft", "energy_above_hull_meV_per_atom": 0}, "notes_on_the_results": {"notes": ["By their coarse meshes of k-points, the list's energies can be several meV off.", "The lowest orders that were compared lie within 1 meV per magnetic atom of each other, so in this method the crystal would order only below about 10 K, if at all, unless other pairs of spins couple more strongly.", "The crystal's relaxation began in space group P-31c with 20 atoms in the primitive cell, and didn't keep that symmetry.", "The magnetic order is undecided, since the lowest states are too close to rank with confidence. One of them has a net moment of 1.0 μB per formula unit, and the values are for another. Spins are opposed in all of the Co–Co pairs at 5.06 Å and in half at 5.08 Å.", "This is the lowest state found from 17 collinear starts. The list's distances and energies, per Co, are from rougher runs with fewer k-points, on the structure relaxed from parallel spins. With the two compared states relaxed and with the full k-points, this state lies 0.3 meV per Co below parallel spins. The list leaves out further states, from 0.0 up.", "The electrons with a U may settle in several states, and this is the lowest that a search found in this cell. The orbitals with a U have less symmetry than the starting structure, and the atoms were free to follow. A run that starts from free atoms' orbitals, with high parallel spins, ends instead in a metal with moments of 2.5 μB. That lies 86 meV per atom above the lowest state that a search of the orbitals finds, with both on a starting guess that a learned potential had relaxed and DFT hadn't."]}}